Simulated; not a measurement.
{"what": "The passage of one Cs atom through monolayer 1H-WSe₂ with two neighbouring empty Se columns.", "series": ["Metals through monolayer 1H-WSe₂ with two neighbouring empty Se columns (the metal changes)", "Cs through openings in monolayer 1H-WSe₂ (the opening changes)"], "method": "Plane-wave PAW DFT in our DFT code, with a smooth cutoff about 450 eV, Gaussian smearing of 0.01 eV, a dipole correction and a search for lower electronic states at each minimum and top. Structures, and every value that names no other method, are from r²SCAN+rVV10 on Γ alone, at its own lattice constant. The values of HSE06+rVV10, rev-vdW-DF2, RPBE are single points at those structures, and not their own minima or saddles. HSE06's rVV10 has our DFT code's own fitted damping. RPBE has no dispersion. Each value under energies includes the change that r²SCAN+rVV10 gave on a Γ-centred 3×3 k-mesh. The periodic cell is neutral, with one guest, and the sheet free-standing, with no substrate, metal film or field. Energies are static, with no zero-point or thermal terms, and with collinear spin and no spin–orbit coupling.", "search": "The learned potential PET-MAD-S 1.6 proposed the structures: it dropped the atom on up to ten spots of each face (or of one, where they're alike) and put it at 16 random places in the sheet, all within 3.1 Å of the defect's middle, and relaxed 13 ways through, of which 1 had its minima relaxed in DFT. The minima and tops given here were then relaxed in r²SCAN+rVV10, with every atom free and the cell fixed, the tops by a climbing elastic band. The atom was also dropped into the widest channel in r²SCAN+rVV10 itself. The path is the lowest over all those hops, which may be joined through copies by symmetry. Hops that looked far lower than the highest weren't climbed. No path was tried on which the atom stays behind in place of one of the sheet's, so a lower route may exist.", "lab_check": "The barriers are unchecked, as we found no measured one for a metal's passage through a known opening. Against related measurements, mostly on supported sheets or bulk crystals, r²SCAN+rVV10 missed two of our marks. Taking a top under the free atom's energy plus 0.3 eV as passable, it gave 4 of 5 reported outcomes (3 of them inferred with DFT's help), but not the only one that was blocked, Au at bilayer silica. For K on graphene it gave a binding 46% (0.46 eV) stronger, and a height just over 7% lower, than those on graphite, against marks of 25% and 7%. It met our marks on 6 bond lengths in graphene's holes (1.2% off on average; 4 are EXAFS fits of N-doped carbon powders) and on adatoms' sites and magnetism (5 of 6 right, but not Co's site).", "known_errors": "The search can miss a lower path or minimum. A second one, with other random starts and twice the effort, moved 5 of 58 random cases' barriers by over 0.1 eV: one down by 0.4 eV (53%), and four up by 8 to 14%. Another learned potential led DFT to a barrier over 0.1 eV lower in 2 of 27 (by 4 to 5%), and to such a deeper minimum in 1 of 28 (by 7% of its binding). Cells about twice as large moved 10 barriers by 0.05 eV on average (1.5% of their mean, but 45% of the smallest), and their binding energies by up to 7%, though the cases that depend most on the k-mesh weren't among them. In 4 cases VASP, on the same structures, differed by up to 0.02 eV in the barrier (at most 8%) and up to 0.13 eV in the binding energy (29% of that one).", "definitions": "A minimum counts if the guest has pulled none of the sheet's atoms from its place and lies within 3.9 Å of the defect's axis, or else only where no other was found. A landing is the lowest such one that an atom dropped from that side relaxed into, which can lie within the sheet, or at which the proposed paths stopped at over 2.2 Å from the middle on that side, if the way from there has the same top. A barrier is the path's top over that landing, so it leaves out the energy to get away again afterwards. The binding energy is the free atom's and the empty sheet's, less that of the deepest minimum that counts, which needn't lie on the path. A height is over the sheet's middle plane, as that lies about the atom. The solid metal is bcc Cs.", "empty_sheet": {"cell": "W27Se50", "unstrained_lattice_constant_A": 3.299, "faces_are_alike": true, "widest_straight_channel_radius_to_the_nuclei_A": 1.65, "cell_moment_muB": {"r²SCAN+rVV10": 0.0, "HSE06+rVV10": 0.0, "rev-vdW-DF2": 0.0, "RPBE": 0.0}, "highest_filled_and_lowest_empty_level_from_the_upper_vacuum_eV": {"r²SCAN+rVV10": [-5.37, -4.51], "HSE06+rVV10": [-5.61, -4.37]}, "about": "This is the lowest form that was found from starts near the plain cut. One whose atoms have hopped to other sites could be lower.", "largest_move_as_the_opening_relaxed_A": 0.38}, "free_atom_moment_muB": {"r²SCAN+rVV10": 1.0, "HSE06+rVV10": 1.0, "rev-vdW-DF2": 1.0, "RPBE": 1.0}, "energies": {"barrier_from_above_eV": {"r²SCAN+rVV10": 3.4, "HSE06+rVV10": 2.88, "rev-vdW-DF2": 3.59, "RPBE": 4.22}, "binding_energy_eV": {"r²SCAN+rVV10": 3.0, "HSE06+rVV10": 3.07, "rev-vdW-DF2": 2.59, "RPBE": 2.06}, "top_over_the_free_atom_eV": {"r²SCAN+rVV10": 0.4, "HSE06+rVV10": -0.19, "rev-vdW-DF2": 1.0, "RPBE": 2.15}, "deepest_minimum_over_the_solid_metal_eV": {"r²SCAN+rVV10": -2.22}, "top_over_the_solid_metal_eV": {"r²SCAN+rVV10": 1.18}, "deepest_minimum_over_an_adatom_on_the_perfect_sheet_eV": {"r²SCAN+rVV10": -1.54, "HSE06+rVV10": -1.66, "rev-vdW-DF2": -1.47, "RPBE": -1.44}, "top_over_an_adatom_on_the_perfect_sheet_eV": {"r²SCAN+rVV10": 1.86, "HSE06+rVV10": 1.23, "rev-vdW-DF2": 2.12, "RPBE": 2.78}}, "agreement": {"barrier_from_above": "The 4 functionals span 1.34 eV (39% of r²SCAN+rVV10's value), and agree on the sign.", "binding_energy": "The 4 functionals span 1.01 eV (34% of r²SCAN+rVV10's value), and agree on the sign.", "top_over_the_free_atom": "The 4 functionals span 2.34 eV (585% of r²SCAN+rVV10's value), and differ in sign."}, "rates": {"about": "log₁₀ of the passages a second of an atom at the upper landing, by Arrhenius's law with an assumed, and not calculated, attempt frequency of 10¹³ per second. It leaves out getting away on the far side, and the atom's leaving by easier ways.", "at_100_C": {"r²SCAN+rVV10": -32.9, "HSE06+rVV10": -25.9, "rev-vdW-DF2": -35.5, "RPBE": -44.0, "spread_in_decades": 18.1}, "at_400_C": {"r²SCAN+rVV10": -12.5, "HSE06+rVV10": -8.6, "rev-vdW-DF2": -13.9, "RPBE": -18.6, "spread_in_decades": 10.0}}, "landing_from_above": {"height_A": 3.76, "nearest_neighbours_A": {"Se": [3.68, 3.74, 3.74, 3.77, 3.77], "W": [4.05, 4.08, 4.3]}, "guest_hirshfeld_moment_muB": 0.0, "guest_bader_charge_e": 0.86, "largest_move_of_a_sheet_atom_A": 0.19, "cell_moment_muB": {"r²SCAN+rVV10": 1.0, "HSE06+rVV10": 1.0, "rev-vdW-DF2": 1.0, "RPBE": 1.0}, "highest_filled_and_lowest_empty_level_from_the_upper_vacuum_eV": {"r²SCAN+rVV10": [-4.2, -3.73], "HSE06+rVV10": [-4.49, -3.6]}}, "top_of_the_path": {"height_A": 1.0, "nearest_neighbours_A": {"W": [2.95, 3.18, 3.21, 3.77, 3.8], "Se": [3.11, 3.19, 3.2, 3.32, 3.36, 3.82]}, "guest_hirshfeld_moment_muB": 0.01, "guest_bader_charge_e": 0.66, "sheet_bonds_opened": ["Se–W from 2.67 to 6.06 Å", "Se–W from 2.67 to 5.76 Å"], "sheet_bonds_made": ["Se–W from 3.69 to 2.49 Å", "Se–W from 3.69 to 2.53 Å", "Se–W from 4.32 to 2.66 Å", "Se–W from 4.32 to 2.73 Å"], "largest_move_of_a_sheet_atom_A": 2.03, "cell_moment_muB": {"r²SCAN+rVV10": 1.0, "HSE06+rVV10": 1.0, "rev-vdW-DF2": 1.0, "RPBE": 1.0}, "highest_filled_and_lowest_empty_level_from_the_upper_vacuum_eV": {"r²SCAN+rVV10": [-4.68, -4.26], "HSE06+rVV10": [-4.97, -4.16]}, "energy_of_bending_the_sheet_alone_eV": 1.43}, "path": {"about": "From above to below, in r²SCAN+rVV10, without the finer mesh. Energies count from the landing from above, and the images' include the smearing's entropy.", "steps": [{"minimum_eV": 0.0, "height_A": 3.76, "nearest_neighbours_A": {"Se": [3.68, 3.74, 3.74, 3.77, 3.77], "W": [4.05, 4.08, 4.3]}}, {"hop": "climbed", "top_eV": 0.26, "images_height_A": [3.76, 3.78, 3.79, 3.79, 3.81], "images_eV": [0.0, 0.04, 0.17, 0.26, 0.23], "images_cell_moment_muB": [1.0, 1.0, 1.0, 1.0, 1.0]}, {"minimum_eV": 0.23, "height_A": 3.81, "nearest_neighbours_A": {"Se": [3.63, 3.7, 3.7, 3.72, 3.74], "W": [4.09, 4.11]}}, {"hop": "not climbed, as it looked far lower than the highest"}, {"minimum_eV": 0.53, "height_A": 4.42, "nearest_neighbours_A": {"Se": [3.47, 3.53, 3.54]}}, {"hop": "not climbed, as it looked far lower than the highest"}, {"minimum_eV": 0.21, "height_A": 3.89, "nearest_neighbours_A": {"Se": [3.43, 3.53, 3.55], "W": [4.2]}}, {"hop": "climbed", "top_eV": 3.34, "images_height_A": [3.89, 3.78, 2.49, 1.0, -0.21, -1.36, -2.67, -3.81, -3.89], "images_eV": [0.21, 0.85, 1.81, 3.35, 3.25, 3.27, 1.57, 0.98, 0.21], "images_cell_moment_muB": [1.0, 1.0, 1.0, 1.0, 1.0, 1.0, 1.0, 1.0, 1.0]}, {"minimum_eV": 0.21, "height_A": -3.89, "nearest_neighbours_A": {"Se": [3.43, 3.53, 3.55], "W": [4.2]}}, {"hop": "not climbed, as it looked far lower than the highest"}, {"minimum_eV": 0.52, "height_A": -4.08, "nearest_neighbours_A": {"Se": [3.43, 3.55, 3.59]}}, {"hop": "not climbed, as it looked far lower than the highest"}, {"minimum_eV": 0.23, "height_A": -3.81, "nearest_neighbours_A": {"Se": [3.63, 3.7, 3.7, 3.72, 3.74], "W": [4.09, 4.11]}}, {"hop": "a copy of another by symmetry", "top_eV": 0.26, "images_height_A": [-3.81, -3.79, -3.79, -3.78, -3.76], "images_eV": [0.23, 0.26, 0.17, 0.04, 0.0], "images_cell_moment_muB": [1.0, 1.0, 1.0, 1.0, 1.0]}, {"minimum_eV": 0.0, "height_A": -3.76, "nearest_neighbours_A": {"Se": [3.68, 3.74, 3.74, 3.77, 3.77], "W": [4.05, 4.08, 4.3]}}], "crosses_this_far_from_the_axis_A": 3.5}, "structures": {"about": "Cartesian positions in Å, from r²SCAN+rVV10, of the guest and of 24 of the sheet's atoms about its way.", "cell": [[14.846, 8.572, 0.0], [-14.846, 8.572, 0.0], [0.0, 0.0, 17.0]], "empty": ["W 4.07 -3.30 0.00", "W 2.13 -0.62 0.00", "Se 3.93 -1.40 1.64", "Se 3.93 -1.40 -1.64", "W 5.68 -0.47 0.00", "W -0.66 -0.38 0.00", "W -2.23 2.23 0.00", "Se -2.43 4.16 1.64", "Se -2.43 4.16 -1.64", "W 0.53 2.15 0.00", "Se 2.18 1.26 1.67", "Se 2.18 1.26 -1.67", "W -0.82 5.17 0.00", "Se 0.76 4.10 1.64", "Se 0.76 4.10 -1.64", "W 3.99 2.30 0.00", "Se 5.69 1.42 1.65", "Se 5.69 1.42 -1.65", "W 2.43 5.15 0.00", "Se 4.08 4.21 1.65", "Se 4.08 4.21 -1.65", "W 0.82 -3.04 0.00", "Se -2.17 -1.25 1.72", "Se -2.17 -1.25 -1.72"], "landing_from_above": ["Cs -0.82 1.50 3.76", "W 4.07 -3.30 0.00", "W 2.15 -0.60 0.01", "Se 3.95 -1.40 1.65", "Se 3.94 -1.39 -1.64", "W 5.69 -0.47 0.00", "W -0.58 -0.55 -0.02", "W -2.18 2.27 -0.01", "Se -2.42 4.18 1.64", "Se -2.42 4.18 -1.65", "W 0.51 2.23 0.00", "Se 2.19 1.28 1.67", "Se 2.19 1.28 -1.66", "W -0.82 5.21 0.00", "Se 0.76 4.15 1.65", "Se 0.76 4.14 -1.65", "W 3.99 2.31 0.01", "Se 5.69 1.42 1.65", "Se 5.69 1.42 -1.65", "W 2.44 5.17 0.00", "Se 4.08 4.23 1.66", "Se 4.08 4.22 -1.65", "W 0.79 -3.04 0.00", "Se -2.19 -1.30 1.69", "Se -2.20 -1.30 -1.71"], "top_of_the_path": ["Cs 3.03 1.79 1.09", "W 4.08 -3.28 0.01", "W 1.95 -1.03 0.08", "Se 3.96 -1.38 1.72", "Se 3.91 -1.27 -1.55", "W 5.84 -0.58 0.09", "W -0.67 -0.95 -0.05", "W -2.35 2.52 -0.02", "Se -2.44 4.30 1.70", "Se -2.39 4.30 -1.73", "W 0.01 2.21 0.08", "Se 0.39 0.31 1.82", "Se 0.71 0.45 -1.64", "W -0.80 5.21 0.01", "Se 0.76 4.13 1.70", "Se 0.85 4.04 -1.53", "W 5.47 3.17 0.15", "Se 6.12 1.31 1.79", "Se 5.85 1.35 -1.54", "W 2.42 5.37 0.09", "Se 4.20 4.67 1.79", "Se 4.10 4.42 -1.54", "W 0.87 -3.27 -0.04", "Se -2.44 -1.46 1.64", "Se -2.41 -1.43 -1.79"]}, "run_times": ["relaxation with r²SCAN+rVV10 in our DFT code (3 atoms): 8 s on 8 vCPUs (AMD EPYC).", "starting structures, relaxed by the learned potential PET-MAD-S 1.6 (77 atoms): 65 s on 4 vCPUs (AMD EPYC).", "r²SCAN+rVV10 relaxations in our DFT code, with searches for lower electronic states, 25 runs (77 to 78 atoms): 145 to 1,052 s each on 16 vCPUs (AMD EPYC, AMD EPYC 9755, Intel Xeon).", "a search for resting places and paths, by the learned potential PET-MAD-S 1.6 (78 atoms): 1,387 s on 8 vCPUs (AMD EPYC).", "r²SCAN+rVV10 climbing elastic band in our DFT code, with a search for lower electronic states at its top, 2 runs (78 atoms): 3,267 to 3,620 s each on 16 vCPUs (AMD EPYC 9755, Intel Xeon).", "single points in our DFT code, with searches for lower electronic states, by r²SCAN+rVV10, rev-vdW-DF2, RPBE, 4 runs (1 to 78 atoms): 65 to 1,714 s each on 16 vCPUs (AMD EPYC, AMD EPYC 9755).", "HSE06+rVV10 single point in our DFT code, started from r²SCAN+rVV10's, with searches for lower electronic states, 2 runs (78 atoms): 39 to 53 s each on one H100.", "single points in our DFT code, with searches for lower electronic states, by r²SCAN+rVV10 (77 atoms): 557 s on 16 vCPUs (AMD EPYC 9755).", "HSE06+rVV10 single point in our DFT code, started from r²SCAN+rVV10's, with searches for lower electronic states, 2 runs (1 to 77 atoms): 26 to 48 s each on one H200.", "r²SCAN+rVV10 relaxation of the solid metal in our DFT code (1 atoms): 25 s on 8 vCPUs (Intel Xeon)."]}